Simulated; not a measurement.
{"formula": "LaCo2GeP", "space_group": "I4mm", "property": "orbital make-up of the electronic states", "method": {"name": "r²SCAN, with Löwdin's projections of the states", "program": "our DFT code", "known_error": "In our tests on 61 crystals, our DFT code and VASP agreed within 0.05 eV on a centre and 1 point on a share nine times in ten, but another choice of orbitals often changes a share by 10 to 60% of itself, and typically moves a centre by 0.1 eV, or by 0.3 for an early metal's d and 0.7 for a metal's p."}, "notes": ["Our DFT code projects the states on free atoms' orbitals, made orthogonal by Löwdin's method, and our own script averages over energy, so counts and shares are approximate.", "A shell's centre is the mean energy of the middle 80% of its filled states, over all its element's atoms, and its marks are the means around their 10% and 90% points. Its count includes its share of the bonds, so a formally empty shell has one too.", "Energies are from the Fermi level, and states are counted down to −12 eV, or −17 for La 5d, Ge 4s, Ge 4p and P 3p. A shell may have gaps between its marks, so its centre is a mean and needn't be a level. Weight in a distant band can pull a mark far out, and the centre too.", "Densities of states are of both spins, and are converged to about 5%, except beside narrow peaks and in dips. Those at the Fermi level are averaged over about 0.1 eV, so beside a steep edge they take in its tail.", "The rest of the states lies in shells that aren't named, such as most elements' outer s, or in no orbital, as between the atoms. Most metals' empty p shells aren't projected on, so their neighbours' counts and shares take in part of that weight.", "The d shell of La is wide enough to take in part of the neighbours' states, so its weight in the filled states and at the Fermi level can be too high.", "The f shell of La is empty in the free atom, so its count is mixed in from other states, and its weight in the filled states and at the Fermi level depends much on the projection.", "The remaining notes are on the crystal's structure and ground state.", "r²SCAN can give a metal moments that are too large, or that the real one lacks, and can choose the wrong order."], "values": {"filled_shells": {"La 5d": {"electrons_per_atom": 2.3, "centre_eV": -2.98, "lower_mark_eV": null, "upper_mark_eV": -0.4}, "La 4f": {"electrons_per_atom": 0.2, "centre_eV": -2.01, "lower_mark_eV": -5.8, "upper_mark_eV": -0.3}, "Co 3d": {"electrons_per_atom": 7.9, "centre_eV": -1.96, "lower_mark_eV": -4.0, "upper_mark_eV": -0.7}, "Ge 4s": {"electrons_per_atom": 1.4, "centre_eV": -9.15, "lower_mark_eV": -9.9, "upper_mark_eV": -5.5}, "Ge 4p": {"electrons_per_atom": 2.9, "centre_eV": -3.33, "lower_mark_eV": -6.3, "upper_mark_eV": -1.2}, "P 3p": {"electrons_per_atom": 3.7, "centre_eV": -4.44, "lower_mark_eV": -6.1, "upper_mark_eV": -1.9}}, "states_at_the_fermi_level_per_eV_per_atom": 0.51, "mean_states_per_eV_per_atom_in_ranges_from_the_fermi_level": {"−1.5 to 0 eV": 1.09, "−0.3 to 0 eV": 0.56, "0 to 0.3 eV": 0.46, "0 to 1.5 eV": 0.55}, "shares_at_the_fermi_level_percent": {"Co 3d": 49, "La 5d": 22, "Ge 4p": 10, "P 3p": 6, "La 4f": 3, "Ge 4s": 1, "the rest": 8}, "states_at_the_fermi_level_per_eV_per_atom_of_its_element": {"La 5d": 0.57, "La 4f": 0.082, "Co 3d": 0.63, "Ge 4s": 0.031, "Ge 4p": 0.27, "P 3p": 0.15}}, "structure": {"cell": {"a": 4.034, "c": 10.037}, "sites": [["La", "2a", 0, 0, 0], ["Co", "4b", 0, 0.5, 0.2392], ["Ge", "2a", 0, 0, 0.3585], ["P", "2a", 0, 0, 0.6433]], "relaxed_in": "r²SCAN", "starting_structure": "a calculated one from the Open Quantum Materials Database"}, "ground_state": {"method": "r²SCAN", "program": "our DFT code", "energy_above_hull_meV_per_atom": 0, "magnetic_order": "ferromagnetic"}, "notes_on_the_results": {"notes": ["Part of La 5d lies far down, among the s bands, which pull its lower mark down to −9.1 eV, so that isn't given as a value.", "Within 1.5 eV of the Fermi level the density of states, per eV and atom and averaged over about 0.1 eV, is highest (1.57) at −1.30 eV. It stays above half of that from −2.18 to −0.38 eV, which reaches beyond those 1.5 eV. Within 1.5 eV of the Fermi level it is lowest (0.30) at +0.75 eV."]}, "run_times": {"this_property": ["Our DFT code, r²SCAN single point with density of states (5 atoms, 10×10×10 k-mesh, 18×18×18 k-mesh for the density of states, spin-polarised): 42 s on 16 vCPUs (AMD EPYC)."]}}